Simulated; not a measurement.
{"formula": "Bi2Te3", "space_group": "R-3m", "property": "the elastic constants, and the bulk, shear and Young's moduli", "method": {"name": "small strains, starting from the crystal as relaxed in r²SCAN+D4", "program": "our DFT code", "run_in": "r²SCAN+D4", "as_run": ["Our DFT code strained the relaxed crystal, in r²SCAN+D4."], "by_quantity": ["bulk modulus: r²SCAN+D4, Hill's mean"], "in_general": "The cell is strained slightly along each independent direction, its atoms are relaxed, and the elastic constants are read from the stresses, in the ground state's own method and magnetic order. The moduli are Hill's means for a dense polycrystal at 0 K. They say how a perfect crystal gives at first, and nothing of when it yields or breaks. Our DFT code, VASP or ABINIT gives the forces and stresses, and our own scripts fit the constants to them. Outside our DFT code they also relax the atoms, and they correct VASP's stress for its cutoff."}, "notes": ["Our DFT code strained the relaxed crystal, in r²SCAN+D4."], "values": {"bulk_modulus_in_GPa": 26, "shear_modulus_in_GPa": 17, "Young's_modulus_in_GPa": 42}, "structure": {"cell": {"a": 4.4, "c": 31.706}, "sites": [["Bi", "6c", 0, 0, 0.3978], ["Te", "3a", 0, 0, 0], ["Te", "6c", 0, 0, 0.215]], "relaxed_in": "r²SCAN+D4", "starting_structure": "a measured one from the Crystallography Open Database"}, "notes_on_the_results": {"notes": ["Elastic constants in GPa (atoms relaxed under strains of about 1%, x along a and y in the plane of a and b): C₁₁ = 67.2, C₁₂ = 17.7, C₁₃ = 15.6, C₃₃ = 27.7, C₄₄ = 16.3, C₁₄ = −8.5.", "A polycrystal, by Hill's mean: bulk modulus 26.4 GPa, shear modulus 16.8 GPa, Young's modulus 41.6 GPa, Poisson's ratio 0.24.", "A scan of these strained cells with the program dftd4 found no sharp step in D4."]}, "run_times": {"this_calculation": ["Our DFT code, r²SCAN+D4 relaxation in a fixed cell for the elastic constants, 4 runs (5 atoms, 392 k-points): from 22 s (3 steps) to 38 s (5 steps) on 16 vCPUs (Intel Xeon), summing to 2.2 min.", "Our DFT code, r²SCAN+D4 relaxation in a fixed cell for the elastic constants (5 atoms, 392 k-points, 3 steps): 34 s on 4 vCPUs (Intel Xeon).", "Our DFT code, r²SCAN+D4 single point for the elastic constants (5 atoms, 392 k-points): 9 s on 4 vCPUs (Intel Xeon).", "dftd4, D4 dispersion coefficients under strain (5 atoms): 1 s on 4 vCPUs (AMD EPYC).", "Together these used 38 vCPU-minutes."]}}